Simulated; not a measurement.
{"formula": "CdSiP2", "space_group": "I-42d", "property": "relaxed structure and ground state", "method": {"name": "PBEsol", "program": "VASP 6.6.1", "in_general": "The crystal is relaxed with density functional theory in VASP, a plane-wave PAW code, using PBEsol, a GGA functional, with spin. DFT starts from a learned potential's guess (PET-MAD or PET-OMat) where that lies near the starting structure, and from the starting structure too where the guess goes far. A few collinear magnetic orders are tried wherever a moment survives, and the relaxation keeps the starting symmetry unless such an order lowers it. All this is at 0 K, for perfectly ordered crystals, without zero-point energy, spin–orbit coupling, a Hubbard U or long-range dispersion forces. VASP gives the energies, forces and stresses, and our own optimiser moves the atoms and the cell, with the stress corrected for the finite cutoff."}, "structure": {"cell": {"a": 5.639, "c": 10.517}, "sites": [["Cd", "4a", 0, 0, 0], ["Si", "4b", 0, 0, 0.5], ["P", "8d", 0.2924, 0.25, 0.125]], "relaxed_in": "PBEsol", "starting_structure": "a calculated one from the Open Quantum Materials Database", "before_relaxation": {"space_group": "I-42d", "cell": {"a": 5.714, "c": 10.494}, "sites": [["Cd", "4a", 0, 0, 0], ["Si", "4b", 0, 0, 0.5], ["P", "8d", 0.296, 0.25, 0.125]]}}, "values": {"volume_Å3_per_atom": 20.9, "density_g_per_cm3": 4.02, "formation_energy_eV_per_atom": -0.211, "band_gap_eV": 1.25, "least_direct_gap_eV": 1.25, "magnetic_order": "none"}, "notes_on_the_results": {"notes": ["Relaxed CdSiP₂: space group I-42d, 8 atoms in the primitive cell, 20.90 Å³ per atom, 4.02 g/cm³", "Neighbours: Cd has 4 P at 2.54 Å [CdP₄ tetrahedron, angles 106 to 118°]. Si has 4 P at 2.26 Å [SiP₄ tetrahedron]. P has 2 Si at 2.26 Å (117° apart) and 2 Cd at 2.54 Å. The shortest Cd–Cd distance is 3.86 Å, Cd–Si 3.86 Å and Si–Si 3.86 Å.", "Formation energy: −0.211 eV per atom, from hcp Cd (space group P6_3/mmc), Si (space group Fd-3m) and black P (space group Cmce; measured enthalpies start from red P or else from white P, which lies higher).", "Magnetism: no moments survive from a start with parallel spins.", "Band gap (PBEsol): 1.25 eV, direct, at Γ."]}, "run_times": {"this_calculation": ["VASP, PBEsol single point, 2 runs (8 atoms): 28 s (147 k-points) and 39 s (32 k-points, spin-polarised, light settings) on 16 vCPUs (AMD EPYC).", "The learned potential PET-OMat, finite-difference Hessian to precondition DFT's relaxation (8 atoms): 7 s on 4 vCPUs (AMD EPYC).", "VASP, PBEsol relaxation (8 atoms, 32 k-points, 3 steps): 38 s on 16 vCPUs (AMD EPYC).", "VASP, PBEsol single point with band energies (8 atoms, 75 k-points, bands at 72 k-points): 45 s on 16 vCPUs (AMD EPYC).", "Together these used 40 vCPU-minutes."]}}